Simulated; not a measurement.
{"formula": "SnGeO3", "space_group": "R-3", "property": "Seebeck coefficient against doping and temperature", "of": {"carriers": "holes"}, "method": {"name": "Boltzmann equation at a constant relaxation time, on r²SCAN's bands with spin–orbit coupling and without rVV10", "program": "The DFT code and BoltzTraP2 26.3.1"}, "notes": ["BoltzTraP2 interpolated the bands from 281 k-points that symmetry leaves distinct, and misses further points near the edges by about 1 meV.", "Each mass is that of one parabolic band with as many holes and the same conductivity or Seebeck coefficient.", "The values without an axis are for grains of all orientations side by side.", "While one sign of carrier conducts, the coefficient depends on how the relaxation time changes with energy, and not on its length. The second set of values has scattering in proportion to the density of states, which in doped crystals missed measurements by more, nearly always falling short, and sometimes had the wrong sign.", "Doping only moves the Fermi level in the static crystal's bands, which is crude at 10²¹ per cm³. Phonon drag and polarons are left out, and whether the crystal can be so doped or so heated isn't calculated.", "The remaining notes are on the crystal's structure and ground state.", "The gap in r²SCAN+rVV10 is typically 20 to 30% too narrow, by our tests."], "caution": "Some of these results are doubtful; see the notes after them.", "values": {"net_doping_per_cm3": [1e+18, 1e+19, 1e+20, 1e+21], "seebeck_coefficient_microvolt_per_K": {"300 K": [411, 220, 73, null], "600 K": [503, 308, 133, null], "900 K": [560, 364, 180, 72]}, "seebeck_coefficient_with_scattering_by_density_of_states_microvolt_per_K": {"300 K": [359, 173, 43, null], "600 K": [449, 254, 87, null], "900 K": [500, 304, 122, 4]}, "seebeck_coefficient_by_axis_microvolt_per_K": {"a": {"300 K": [412, 221, 74, null], "600 K": [505, 309, 135, null], "900 K": [563, 366, 182, 73]}, "c": {"300 K": [410, 219, 72, null], "600 K": [501, 306, 131, null], "900 K": [558, 361, 178, 69]}}, "conductivity_over_relaxation_time_1e18_per_ohm_m_s": {"300 K": [0.053, 0.53, 4.9, null], "600 K": [0.05, 0.5, 4.7, null], "900 K": [0.047, 0.47, 4.4, 33]}, "conductivity_over_relaxation_time_by_axis_1e18_per_ohm_m_s": {"a": {"300 K": [0.043, 0.43, 4.0, null], "600 K": [0.041, 0.41, 3.9, null], "900 K": [0.039, 0.39, 3.7, 28]}, "c": {"300 K": [0.073, 0.73, 6.6, null], "600 K": [0.068, 0.68, 6.3, null], "900 K": [0.063, 0.63, 5.9, 42]}}, "fermi_level_below_the_valence_band_top_eV": {"300 K": [-0.06, 0.01, 0.14, null], "600 K": [-0.17, -0.05, 0.12, null], "900 K": [-0.31, -0.13, 0.09, 0.49]}, "conductivity_mass_in_electron_masses": {"300 K": [0.53, 0.53, 0.58, null], "600 K": [0.56, 0.57, 0.6, null], "900 K": [0.6, 0.6, 0.63, 0.86]}, "seebeck_mass_in_electron_masses": {"300 K": [0.53, 0.53, 0.54, null], "600 K": [0.54, 0.54, 0.56, null], "900 K": [0.56, 0.56, 0.58, 0.82]}, "highest_power_factor_over_relaxation_time_1e10_W_per_m_K2_s": {"300 K": 3.0, "600 K": 8.3, "900 K": 17}, "doping_at_that_power_factor_per_cm3": {"300 K": 3e+19, "600 K": 1e+20, "900 K": 1e+21}, "seebeck_coefficient_at_that_power_factor_microvolt_per_K": {"300 K": 131, "600 K": 136, "900 K": 72}, "with_a_coefficient_of_at_least_100_microvolt_per_K": {"highest_power_factor_over_relaxation_time_1e10_W_per_m_K2_s": {"900 K": 15}, "doping_at_that_power_factor_per_cm3": {"900 K": 3e+20}, "seebeck_coefficient_at_that_power_factor_microvolt_per_K": {"900 K": 122}}, "gap_of_these_bands_eV": 2.32}, "structure": {"cell": {"a": 4.924, "c": 20.861}, "sites": [["Sn", "6c", 0, 0, 0.1055], ["Ge", "6c", 0, 0, 0.3332], ["O", "18f", 0.0005, 0.3638, 0.0499]], "relaxed_in": "r²SCAN+rVV10", "starting_structure": "a calculated one from the Open Quantum Materials Database"}, "ground_state": {"method": "r²SCAN+rVV10", "program": "dft", "energy_above_hull_meV_per_atom": 22, "magnetic_order": "none"}, "notes_on_the_results": {"notes": ["The bands have a gap of 2.32 eV, against a gap of 2.33 eV without spin–orbit coupling.", "Within 0.3 eV of their top, the valence bands have maxima at Γ (one valley).", "A null Seebeck coefficient at one doping is where the Fermi level would lie over 0.5 eV beyond the gap, which wasn't calculated.", "The highest power factor is sought among the dopings of 10¹⁷ to 10²¹ per cm³ that give the coefficient the carriers' own sign, and leave the Fermi level within 0.5 eV of the gap. At 900 K it is still rising at one of those limits. At 900 K its coefficient is under 100 μV/K in size, so the carriers' own conduction of heat would leave a poor thermoelectric.", "The remaining notes are on the crystal's structure and ground state.", "Only estimates put some other structures of this formula higher, so one may still be lower. They rest partly on a stored DFT result in the DFT code's r²SCAN, shifted by a fit to the scale of the DFT code's r²SCAN+rVV10, and partly on structures that a learned potential relaxed, and DFT didn't."], "on_the_method": {"known_error": "In our only tests with gaps over 1 eV in r²SCAN, on three oxides and TiCoSb, whose gaps reach 2.2 eV, it fell short of all 14 measured coefficients, typically by a third."}}, "run_times": {"this_property": ["r²SCAN single point (10 atoms, 81 k-points): 12 s on 4 vCPUs (AMD EPYC 7R43).", "r²SCAN single point (10 atoms, 320 k-points): 3 s on one H100 GPU.", "r²SCAN single point with band energies, 3 runs (10 atoms, 81 k-points): from 7 s (bands at 41 k-points) to 18 s (bands at 69 k-points) on 4 vCPUs, summing to 34 s.", "r²SCAN+SOC single point with band energies (10 atoms, 81 k-points, bands at 56 k-points): 26 s on 4 vCPUs (Intel Xeon 6975P-C).", "r²SCAN+SOC single point with band energies, 2 runs (10 atoms, 81 k-points): 8 s (bands at 93 k-points) and 20 s (bands at 172 k-points) on 16 vCPUs.", "BoltzTraP2, band interpolation and Boltzmann transport (10 atoms, 3 bands, 281 irreducible k-points): 6 s on 4 vCPUs (Intel Xeon).", "BoltzTraP2, band interpolation and search for valleys (10 atoms, 3 bands, 281 irreducible k-points): 4 s on 4 vCPUs (Intel Xeon).", "Together these used 13 vCPU-minutes and 3 s of an H100."]}}